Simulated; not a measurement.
{"formula": "BaP2", "space_group": "P2_1/c", "property": "dielectric response", "method": {"name": "r²SCAN perturbation theory for the field, and r²SCAN+rVV10 finite displacements for the vibrations, at 0 K", "program": "dft", "known_error": "In our tests against measurements, in r²SCAN, electronic permittivities of main-group and closed-shell compounds were typically 4% too high (65 crystals)."}, "notes": ["In our tests on crystals that have gaps under 1.5 eV and no Pb or Bi, the electronic permittivity was up to 40% off.", "The indices and the reflectance, at normal incidence, hold well below the gap and above the vibrations, and the polarisability is by Clausius and Mossotti's relation. A single permittivity is a mean over directions, and the single index and the reflectance follow from the mean electronic permittivity. The principal indices are listed lowest first, and the birefringence is their spread.", "Tensors have x along a and y in the plane of a and b, and a Born tensor is that of the atom at its site's listed position, with a row for each direction of the field. An element's sites are numbered in the structure's order.", "The listed frequencies are harmonic, at Γ and transverse, with each degenerate set given once. Stability away from Γ wasn't calculated."], "caution": "Some of these results are doubtful; see the notes after them.", "structure": {"cell": {"a": 6.372, "b": 12.17, "c": 7.711, "beta": 126.73}, "sites": [["Ba", "2a", 0, 0, 0], ["Ba", "4e", 0.2731, 0.1611, 0.6666], ["P", "4e", 0.1764, 0.7054, 0.3473], ["P", "4e", 0.32, 0.6263, 0.9686], ["P", "4e", 0.4319, 0.6075, 0.3045]], "relaxed_in": "r²SCAN+rVV10", "starting_structure": "a calculated one from the Materials Project"}, "values": {"static_permittivity": null, "electronic_permittivity": 9.44, "ionic_permittivity": null, "refractive_index": 3.07, "principal_refractive_indices": [2.809, 3.053, 3.334], "birefringence": 0.525, "reflectance_below_the_gap": 0.259, "electronic_polarisability_Å3_per_formula_unit": 14.1, "static_permittivity_tensor": null, "electronic_permittivity_tensor": [[9.06, 0, -1.55], [0, 9.32, 0], [-1.55, 0, 9.94]], "born_charges_e": [{"site": "Ba1", "mean": 3.22, "tensor": [[3.16, -0.05, -0.02], [0.17, 3.4, 0.21], [0.33, -0.44, 3.11]]}, {"site": "Ba2", "mean": 2.67, "tensor": [[2.86, 0.13, 0.32], [-0.1, 2.34, 0.27], [0.16, 0.08, 2.8]]}, {"site": "P1", "mean": -1.28, "tensor": [[-1.33, -0.15, 0.16], [-0.4, -0.73, 0.47], [-0.01, 0.21, -1.77]]}, {"site": "P2", "mean": -1.56, "tensor": [[-1.7, -0.26, 0.03], [0.13, -1.57, -0.35], [-0.12, -0.25, -1.39]]}, {"site": "P3", "mean": -1.45, "tensor": [[-1.42, 0.04, -0.5], [0.29, -1.74, 0.23], [-0.19, -0.31, -1.19]]}], "infrared_active_frequencies_cm-1": [2, 45, 57, 65, 66, 73, 82, 87, 88, 106, 117, 137, 145, 149, 151, 168, 178, 208, 214, 235, 249, 367, 368, 392, 407, 411, 421], "permittivity_that_each_adds": null, "other_optical_frequencies_cm-1": [43, 55, 65, 68, 77, 86, 124, 125, 132, 146, 154, 161, 170, 179, 211, 217, 245, 254, 372, 373, 395, 407, 416, 424], "highest_polar_longitudinal_frequency_cm-1": 421}, "ground_state": {"method": "r²SCAN+rVV10", "program": "dft", "energy_above_hull_meV_per_atom": 0, "magnetic_order": "none"}, "notes_on_the_results": {"notes": ["The least direct gap is only 0.72 eV in r²SCAN, whose gaps are usually too narrow, so the electronic permittivity and the figures that follow from it may be too large. In our tests r²SCAN's ε∞ was 7% above measurement in GaAs, but 29% in Cu₂O, whose band edge has d states.", "The static permittivity is too unsure to count as a result. A polar vibration, at 2 cm⁻¹, is too near zero to tell whether the crystal would distort, since for such a vibration a real frequency under 20 cm⁻¹ can't be told from an imaginary one. As calculated, the static permittivity would be 19.4 along b, and from 15.0 to 190 in the plane of a and c, with a mean of 74.7. The polar vibrations' mean frequency, weighted by what each adds and taken over inverse squares, is only roughly 2 cm⁻¹.", "The lowest optical vibration's kinetic energy is 51% Ba and 49% P, and the highest one's 100% P.", "The structure's symmetry forbids piezoelectricity.", "The remaining notes are on the crystal's structure and ground state.", "At its size, the gap in r²SCAN+rVV10 is typically 20 to 40% too narrow, by our tests, and can be under half the real one."]}, "run_times": {"this_property": ["r²SCAN+rVV10 finite-difference Γ-point phonons with their ground state, 2 runs (18 atoms): 4.9 min (84 k-points) and 17 min (324 k-points) on 16 vCPUs (AMD EPYC).", "r²SCAN DFPT permittivity and Born charges with their ground state (18 atoms, 84 k-points, further k-points of its own for the field's response): 1.8 min on 16 vCPUs (AMD EPYC).", "Together these used 6.2 vCPU-hours."]}}